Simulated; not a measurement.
{"formula": "Mg2Al3VS8", "space_group": "R-3m", "property": "magnetocrystalline anisotropy and orbital moments", "method": {"name": "r²SCAN with spin–orbit coupling, in the projected form, by second variation", "program": "dft", "known_error": "Our tests hardly cover such a crystal, and so don't give its error. r²SCAN has no unique form for spins that can tilt. On 60 random magnets with small cells, in the DFT code but with older PAW data and coarser k-meshes, the spin–orbit part in its multicollinear form, which we trust less, differed from the projected form's by a median of 21%, and had the other sign for 6. In the projected form, second variation came within 10% of self-consistent runs for 56 of the 58 of those that had both."}, "notes": ["These values belong to the calculated collinear order, which may well not be the real one, and another order would have others.", "The anisotropy is for 0 K, and includes the dipolar energy. We haven't tested the orbital moments against measurements.", "The remaining notes are on the crystal's structure and ground state.", "r²SCAN can choose the wrong magnetic order, or give one to a crystal that really has none."], "caution": "Some of these results are doubtful; see the notes after them.", "values": {"anisotropy_constant_MJ_per_m3": 0.0064, "anisotropy_energy_meV_per_magnetic_atom": 0.011, "easy_axis": "[−0.06 −0.11 1]", "hard_axis": "[0.50 1 0.01]", "direction_is_clear_of_the_known_error": false, "orbital_moments_μB": {"spins along [−0.06 −0.11 1]": {"V": -0.034}, "spins along a": {"V": -0.032}}}, "structure": {"cell": {"a": 7.201, "c": 17.758}, "sites": [["Mg", "6c", 0, 0, 0.3744], ["Al", "9d", 0.5, 0, 0.5], ["V", "3a", 0, 0, 0], ["S", "6c", 0, 0, 0.2379], ["S", "18h", 0.1517, 0.8483, 0.0884]], "relaxed_in": "r²SCAN", "starting_structure": "a calculated one from the Materials Project"}, "ground_state": {"method": "r²SCAN", "program": "dft", "energy_above_hull_meV_per_atom": 33, "magnetic_order": "antiferromagnetic"}, "notes_on_the_results": {"notes": ["In the calculated order, spins are opposed in 2/3 of the V–V pairs at 7.20 Å and in 2/3 at 7.23 Å. The real crystal's pattern can be another.", "These values may be far off, even in sign, since it is an insulator whose V has 2 of one spin's d orbitals, and none of the other's, over 80% full.", "Spin–orbit coupling is added to the collinear state by second variation. In r²SCAN the spin moments within atomic spheres are V ±1.72 μB. Without spin–orbit coupling, and on a rough k-mesh, the gap is about 0.8 eV.", "The easiest direction comes out as [−0.06 −0.11 1]. Spins along a cost 0.0106 meV per magnetic atom more, and along [0.50 1 0.01], the hardest, 0.1218. The barrier between the first two is K = 0.0064 MJ/m³. K is less than semilocal functionals usually miss by in an insulator, so which direction is easier isn't settled. The order has less symmetry than the crystal, and this is for the domain whose spins are reversed by the shortest step along [110] and kept by that along a.", "In meV per magnetic atom, the energy along a less that along [−0.06 −0.11 1] is made of +0.0108 from spin–orbit coupling in second variation and −0.0002 from the dipolar fields between the atoms (without a sample's shape). Half the change in each element's spin–orbit energy is Mg −0.0001, Al −0.0003, V +0.0099, S +0.0013. That splits what two elements cause together equally between them, and would add up to the first part if second order were exact.", "Orbital moments are means over a site's atoms, projected on orthogonalised (Löwdin) atomic orbitals, in second variation, and positive where parallel to the atom's spin.", "The dipolar part is summed over the spin density of the run without spin–orbit coupling. It leaves out each atom's field on itself, taking an atom to be all the points that lie nearest to it. With touching spheres as the atoms, it would be −0.0009 meV per magnetic atom, in place of −0.0002.", "In its projected form, r²SCAN sees the spin density only along the direction that is being tested, so a tilt of the spins away from that direction has no exchange field.", "The finest k-mesh has 256 points, with a smearing of 0.05 eV. The directions are compared by their free energies at that smearing. The PAW data and the cutoff, of 429 eV, are the defaults of the DFT code.", "The remaining notes are on the crystal's structure and ground state.", "In its magnetic order, a distortion strains the crystal by up to 0.5% and shifts atoms by up to 0.02 Å, which is averaged out in the structure that is given.", "Without a U, the gap in r²SCAN of a compound with moments on an open d shell can be several times too narrow."]}, "run_times": {"this_property": ["r²SCAN single point (28 atoms, 32 k-points, spin-polarised): 16 s on 8 vCPUs (Intel Xeon).", "NumPy and SciPy, dipolar sum over the spin density: 9 s on 8 vCPUs (Intel Xeon).", "r²SCAN single point with force-theorem magnetic anisotropy, continued from the converged state, 2 runs (28 atoms, 32 k-points, spin-polarised): 58 s and 2.9 min (256-point k-mesh for the non-self-consistent bands) on 8 vCPUs (Intel Xeon).", "Together these used 35 vCPU-minutes."]}}